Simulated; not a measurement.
{"step": "TaCp2(NH)* → TaCp2* + NH*", "abbreviations": {"Cp": "cyclopentadienyl, C5H5"}, "face": "ε-TaN(10-11)", "about": "Part of a network of reactions for the thermal atomic layer deposition of TaN on itself. The slab was cut from the crystal at rev-vdW-DF2's lattice (a = 5.210, c = 2.913 Å), and is 9.2 Å thick, with its lowest 58% of atoms held and N outermost. In rev-vdW-DF2 it had the lowest surface energy of 12 endings with the film's own formula, of 4 low-index faces that aren't polar, each in its smallest cell. In rev-vdW-DF2's tests of this slab with Cl, CO and an adatom, a finer k-mesh than the energies' moved an energy of adsorption by up to 0.02 eV (0.7%), a wider cell (where the site was the same) by 0.006 eV (0.3%), and more held layers by 0.03 eV (1.1%), where the percentages are of those energies' mean size. Vibrations are taken on a rigid slab, so by the reduced mass the stretch of a bond to one of its N, other than H's, can be a quarter or more too low. The film is taken to be this form of the crystal, though it may grow in another, or be amorphous.", "method": "Plane-wave PAW DFT in our DFT code. rev-vdW-DF2 made the structures and vibrations, from starts that learned potentials proposed, and r²SCAN+rVV10, optB88-vdW and RPBE are single points on those structures. optB88-vdW is close kin to rev-vdW-DF2, so their agreement shows little, and RPBE has no dispersion, so it binds large fragments too weakly. A star marks what is adsorbed. Each fragment is alone in its cell on a clean face, where a film that grows is crowded and rough. Energies are electronic, with no zero-point energy unless they say so. The slab is Ta84N84, with its lowest 98 atoms held, in a cell of 1.96 nm² by 27.5 Å, with a dipole correction. Its k-mesh is 2×2 shifted for structures and 2×2 shifted for energies, which are extrapolated from a Gaussian smearing of 0.2 eV. Each energy had a search for lower electronic states. rev-vdW-DF2's also tested for a magnet, and the other methods have spin only where it found one. Wavenumbers are with the slab held still, so by the reduced mass the stretch of a bond to one of its atoms is too low, by up to about half where that atom is much the lighter. Reactants and products are each at their lowest found, and apart, from runs that aren't among those timed here. Atoms count as bonded within 1.22 times the sum of their covalent radii plus 0.1 Å, and hollows of different stacking aren't told apart.", "search": "The learned potential PET-MAD began 18 scans and 40 guesses with the bonds half made, and refined the lowest, which it also tried at 24 other places. Another learned potential climbed from 32 copies of the lowest tops. DFT tried 3 of the lowest paths, and a lower one may exist. Moves between sites and conformers are taken to be faster than the step. One calculator jumped between all these structures, which is the likely cause of any warning on its trajectory's energy.", "known_errors": ["Against 15 barriers of small molecules on Ru, Rh, Ir and NiAl, derived from measurements (three are those of functionals that match molecular beams, one of them RPBE), the mean absolute error was 0.41 eV (46% of the mean size) in rev-vdW-DF2, 0.50 (55%) in r²SCAN+rVV10, 0.35 (39%) in optB88-vdW and 0.16 (18%) in RPBE. On average rev-vdW-DF2 put the 7 from the gas 0.56 eV (77%) too low, the 5 splittings on the surface 0.29 eV (31%) too low and the 3 recombinations 0.28 eV (22%) too high. In rev-vdW-DF2, 29 differences between them of over 0.2 eV (0.87 on average) were 58% off, and 86% had the right sign. So rev-vdW-DF2 missed our pass mark (0.2 eV and 25%, with differences under 50% off and 85% right in sign). RPBE met it. Trends between faces are barely tested. No measured case had a halogen, a precursor or a large ligand, or was on Mo or a silicide.", "In all 26 whole reactions that were checked against tabulated enthalpies (of metal halides, carbonyls and RuO₄), all four methods put the way from the gaseous precursor to the film too far uphill, by a mean 1.6 to 1.9 eV a molecule (47% to 57% of the mean size). Their spread doesn't show this error, and how it's shared among the steps is unknown.", "A random 162 steps were searched again on PET-MAD alone, about three times as hard and from another seed. In rev-vdW-DF2 its top was over 0.1 eV lower (about 14% of a typical barrier) in 24, and that much higher in 11. Only 10 of the lower ones were converged saddles that lead to the products, and those were at most 0.5 eV lower.", "As a test of the program alone, VASP made r²SCAN+rVV10 single points on the same structures for 1099 steps of smaller fragments without spin. Its barriers differed from our DFT code's by a mean 0.004 eV (0.6% of their mean size), and by at most 0.03."], "outcome": "The top is a saddle that was converged on DFT's forces, with a negative curvature along its mode. DFT relaxations from its two sides gave the structures before and after it. Those could stop at 0.05 eV/Å, so either may be a shelf and no true minimum.", "top_above_the_reactants_eV": {"rev-vdW-DF2": 0.86, "r²SCAN+rVV10": 1.0, "optB88-vdW": 0.84, "RPBE": 0.77, "range": "0.23 eV, 27% of their mean size (0.16 eV without RPBE)"}, "reaction_energy_eV": {"rev-vdW-DF2": -0.4, "r²SCAN+rVV10": -0.41, "optB88-vdW": -0.43, "RPBE": -0.59, "range": "0.19 eV, 42% of their mean size (0.03 eV without RPBE)", "signs": "agree"}, "rates": {"about": "By transition-state theory, at kT/h over the highest in free energy of the top and the two sides, with no tunnelling, diffusion or count of equivalent paths. Where two fragments meet, a constant is per site, and is to be multiplied by both coverages. The adsorbate's atoms vibrate harmonically on a rigid slab, with imaginary modes and those under 50 cm⁻¹ raised to that, which understates the entropy of what is loosely bound.", "°C": [200, 300, 400], "forward": {"rev-vdW-DF2_zero_point_change_to_the_top_eV": -0.03, "rev-vdW-DF2_prefactor_over_the_top_at_300_°C_per_s": "1.1e+13", "log10_rate_constant_per_s": {"rev-vdW-DF2": [4.2, 5.7, 6.9], "r²SCAN+rVV10": [2.7, 4.6, 5.9], "optB88-vdW": [4.4, 5.9, 7.0], "RPBE": [5.2, 6.6, 7.6], "range": [2.5, 2.0, 1.7], "range_without_RPBE": [1.7, 1.3, 1.1]}}, "backward": {"rev-vdW-DF2_zero_point_change_to_the_top_eV": -0.02, "rev-vdW-DF2_prefactor_over_the_top_at_300_°C_per_s": "4.8e+12", "log10_rate_constant_per_s": {"rev-vdW-DF2": [-0.6, 1.8, 3.4], "r²SCAN+rVV10": [-2.1, 0.5, 2.4], "optB88-vdW": [-0.7, 1.7, 3.3], "RPBE": [-1.5, 1.0, 2.7], "range": [1.5, 1.3, 1.0], "range_without_RPBE": [1.5, 1.3, 1.0]}}}, "in_rev-vdW-DF2": {"apart": {"TaCp2(NH)*": "Ta to 2 N and 4 Ta; C to 2 Ta (×2); C to 1 N and 2 Ta; C to 1 Ta (×2); N to 2 Ta", "TaCp2*": "Ta to 2 N and 4 Ta; C to 1 Ta (×2); C to 1 N and 2 Ta; C to 2 Ta (×2)", "NH*": "N to 3 Ta"}, "along_the_path": {"before": {"eV_against_the_top_on_the_structures_mesh": -0.66, "parting_Ta1–N22_Å": 2.12, "bonded": "Ta to 2 N and 4 Ta; C to 2 Ta (×2); C to 1 N and 2 Ta; C to 1 Ta (×2); N to 2 Ta"}, "top": {"eV_against_the_top_on_the_structures_mesh": 0.0, "parting_Ta1–N22_Å": 3.05, "bonded": "Ta to 2 N and 4 Ta; C to 2 Ta (×2); C to 1 N and 2 Ta; C to 1 Ta (×2); N to 3 Ta"}, "after": {"eV_against_the_top_on_the_structures_mesh": -0.56, "parting_Ta1–N22_Å": 3.79, "bonded": "Ta to 2 N and 4 Ta; C to 2 Ta (×2); C to 1 N and 2 Ta; C to 1 Ta (×2); N to 2 Ta"}}, "at_the_top": {"bonds_to_the_slab_Å": {"Ta1–N(s)": [2.09, 2.11], "Ta1–Ta(s)": [2.82, 3.09, 3.22, 3.36], "C12–Ta(s)": [2.36, 2.41], "C14–Ta(s)": [2.33, 2.41], "C16–N(s)": [1.49], "C16–Ta(s)": [2.64, 2.65], "C18–Ta(s)": [2.38], "C20–Ta(s)": [2.34], "N22–Ta(s)": [2.12, 2.23, 2.52]}, "own_bonds_Å": {"Ta1–C2": 2.45, "Ta1–C4": 2.49, "C2–C4": 1.42, "Ta1–C6": 2.49, "C4–C6": 1.42, "Ta1–C8": 2.47, "C6–C8": 1.42, "Ta1–C10": 2.47, "C2–C10": 1.42, "C8–C10": 1.42, "C12–C14": 1.52, "C14–C16": 1.59, "Ta1–C18": 2.51, "C16–C18": 1.59, "Ta1–C20": 2.56, "C12–C20": 1.52, "C18–C20": 1.51}, "bader_charge_e": -1.05, "bader_charges_e": {"Ta1": 1.72, "C2": -0.17, "C4": -0.11, "C6": -0.14, "C8": -0.16, "C10": -0.14, "C12": -0.42, "C14": -0.46, "C16": 0.32, "C18": -0.44, "C20": -0.36, "N22": -1.4}, "work_function_eV": {"clean": 4.27, "with_it": 3.57}, "d_band_centre_of_the_bonded_atoms_when_clean_eV": 0.96, "largest_move_of_a_slab_atom_Å": 0.2, "wavenumbers_cm-1": "172i 52 83 104 127 148 156 239 256 273 277 281 310 320 373 401 453 512 528 580 586 625 662 727 742 769 782 784 792 799 813 829 833 844 876 892 895 915 930 1005 1008 1016 1037 1057 1065 1080 1123 1153 1169 1217 1236 1253 1258 1274 1360 1368 1425 1429 2868 2878 2949 2957 3077 3121 3126 3137 3141 3157 3364", "structure_Å": "Ta1 0.00 0.00 1.13; C2 0.74 -0.66 3.37; H3 1.78 -0.56 3.66; C4 0.13 -1.82 2.82; H5 0.65 -2.73 2.55; C6 -1.25 -1.55 2.62; H7 -1.98 -2.22 2.18; C8 -1.51 -0.23 3.07; H9 -2.47 0.28 3.04; C10 -0.29 0.31 3.57; H11 -0.15 1.29 3.99; C12 -1.06 3.84 1.07; H13 -1.82 4.25 1.77; C14 0.19 4.67 0.85; H15 0.25 5.58 1.46; C16 1.45 3.76 1.19; H17 1.93 4.18 2.10; C18 0.85 2.32 1.56; H19 1.28 2.06 2.54; C20 -0.65 2.45 1.50; H21 -1.24 2.16 2.37; N22 2.98 0.17 0.51; H23 3.21 0.10 1.50; Ta(s) -1.03 -1.01 -1.29; Ta(s) -1.42 2.24 -0.69; Ta(s) 2.31 -1.51 -0.80; N(s) 0.09 0.79 -0.83; Ta(s) 1.96 1.76 -0.47; N(s) 0.43 -1.77 0.10; Ta(s) -1.61 5.49 -0.52; Ta(s) 1.09 4.57 -1.29; N(s) 2.48 3.68 0.12; Ta(s) 4.69 0.82 -1.22"}}, "notes": ["Whatever has over nine atoms other than H is in a wider cell than the rest. Each energy is taken against its own cell's clean slab."], "run_times": ["a search for a fragment's poses with the learned potential PET-MAD (191 atoms): 2,851 s on 16 vCPUs (Intel Xeon).", "a search for a step's saddles with the learned potential PET-MAD (191 atoms): 2,720 s on 16 vCPUs (AMD EPYC).", "rev-vdW-DF2 search for a saddle and its ends in our DFT code, with the learned potential PET-MAD choosing the steps, 2 runs (191 atoms): 5,141 to 6,957 s each on 16 vCPUs (AMD EPYC, Intel Xeon).", "rev-vdW-DF2 relaxation of a slab in our DFT code (168 atoms): 202 s on 16 vCPUs (Intel Xeon).", "a run of our DFT code that needed more memory, 2 runs (168 to 191 atoms): 312 to 486 s each on 16 vCPUs (AMD EPYC, Intel Xeon).", "rev-vdW-DF2 single point on a slab in our DFT code, with a search for lower electronic states, 2 runs (168 to 191 atoms): 890 to 1,065 s each on 32 vCPUs (AMD EPYC, Intel Xeon).", "r²SCAN+rVV10 single point on a slab in our DFT code, with a search for lower electronic states, 2 runs (168 to 191 atoms): 815 to 1,000 s each on 16 vCPUs (AMD EPYC, Intel Xeon).", "optB88-vdW single point on a slab in our DFT code, with a search for lower electronic states, 2 runs (168 to 191 atoms): 244 to 496 s each on 16 vCPUs (AMD EPYC, Intel Xeon).", "RPBE single point on a slab in our DFT code, with a search for lower electronic states, 2 runs (168 to 191 atoms): 270 to 431 s each on 16 vCPUs (AMD EPYC, Intel Xeon).", "rev-vdW-DF2 single point on a slab in our DFT code, with a search for lower electronic states (168 atoms): 192 s on 16 vCPUs (AMD EPYC).", "searches for saddles and their ends with a learned potential, and not DFT (191 atoms): 44 s on one shared H100.", "rev-vdW-DF2 force constants of an adsorbate by finite differences in our DFT code, 4 runs (191 atoms): 3,597 to 7,046 s each on 16 vCPUs (AMD EPYC, Intel Xeon)."]}